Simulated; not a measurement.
{"formula": "SrTh(PO4)2", "space_group": "C2", "property": "refractive index and optical absorption", "method": {"name": "r²SCAN by independent particles, moved to HSE06's gap, without excitons, local fields, phonons or spin–orbit coupling", "program": "dft", "known_error": "In our tests on 54 crystals with direct gaps over 1.2 eV, it missed the refractive index measured below the gap by 3% on average, while Abbe numbers were about a quarter too high, and absorption near the edge was often only half the measured."}, "notes": ["The onsets share the error of HSE06's gap. In our tests on 19 crystals other than halides to which it gave over 6 eV, HSE06 missed the measured gap, mostly an edge of absorption, by 0.65 eV on average, and was usually too narrow.", "Coordinates of k are in the reciprocal axes of the conventional cell.", "The remaining notes are on the crystal's structure and ground state.", "The gap in r²SCAN is typically 20 to 30% too narrow, by our tests."], "structure": {"cell": {"a": 7.742, "b": 5.134, "c": 8.313, "beta": 91.01}, "sites": [["Sr", "2a", 0, 0, 0], ["Th", "2b", 0, 0.0127, 0.5], ["P", "4c", 0.1089, 0.451, 0.2561], ["O", "4c", 0.0515, 0.2715, 0.7323], ["O", "4c", 0.0594, 0.7394, 0.2776], ["O", "4c", 0.1963, 0.4005, 0.0986], ["O", "4c", 0.2165, 0.3645, 0.4095]], "relaxed_in": "r²SCAN", "starting_structure": "a calculated one from the Open Quantum Materials Database"}, "values": {"refractive_index_at_long_wavelengths": 1.69, "electronic_permittivity": 2.87, "refractive_index_at_589_nm": 1.71, "refractive_index_at_589_nm_by_polarisation": {"nearly perpendicular to the bc plane": 1.68, "along b": 1.71, "at 4° from c": 1.73}, "birefringence_at_long_wavelengths": 0.047, "birefringence_at_589_nm": 0.049, "abbe_number": 70, "onset_of_direct_absorption_at_1_per_μm_eV": 7.14, "onset_above_band_gap_eV": 0.12, "onset_of_direct_absorption_at_10_per_μm_eV": 7.41, "direct_absorption_at_589_nm_per_μm": 0, "efficiency_of_an_ideal_solar_cell_0.5_μm_thick_by_direct_absorption_percent": 0.0}, "ground_state": {"method": "r²SCAN", "program": "dft", "energy_above_hull_meV_per_atom": 0, "magnetic_order": "none"}, "notes_on_the_results": {"notes": ["Every transition is moved up by 1.50 eV, which makes the least direct gap 7.05 eV, as in HSE06. The band gap in HSE06 is 7.02 eV, and without phonons nothing is absorbed between the two.", "The transition across r²SCAN's least direct gap, at the zone-boundary point k = (1, 0, 0), is forbidden or nearly so: its Kane energy 2|p|²/m is under 0.01 eV. No transition at that point up to 3.0 eV higher has a mean Kane energy of 1 eV.", "The polarisations' onsets lie close together: their spread, from where one reaches 1 per μm to where all do, is 0.04 eV.", "Up to 14 eV, the mean ε₂, smoothed by 0.1 eV, has peaks of 1.2 at 7.9 eV, 3.1 at 10.2 eV and 4.1 at 12.2 eV."]}, "run_times": {"this_property": ["HSE06 single point with band energies (12 atoms, 32 k-points, bands at 2 k-points): 12 s on 16 vCPUs (Intel Xeon).", "r²SCAN single point with independent-particle optics (12 atoms, 96 k-points, 24-point k-mesh for the optics, 96 bands, k·p interpolation between the k-points): 28 s on 4 vCPUs (AMD EPYC).", "r²SCAN single point with independent-particle optics (12 atoms, 96 k-points, 1 k-point for the optics, 43 empty bands): 14 s on 4 vCPUs (AMD EPYC).", "Together these used 6.0 vCPU-minutes."]}}